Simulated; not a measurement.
{"formula": "Ta6C3N", "space_group": "R3", "property": "vacancy", "of": {"defect": "Ta vacancy", "site": ["Ta", "9b", 0.0081, 0.6688, 0.1668], "charge": 0}, "method": {"name": "r²SCAN supercell, relaxed in a fixed cell", "program": "dft", "known_error": "In 25 pure metals the vacancy's energy was 0.3 eV from the measured one on average and up to 1.1 eV off; no alloy or metallic compound was checked, and of magnetic compounds only two oxides, whose O vacancies were 0.3 and 0.9 eV too high."}, "notes": ["It is in a supercell of 70 atoms that repeats every 9.7 Å.", "In the compound the chemical potential of Ta is at most its element's, and wherever it is lower, the vacancy costs less by as much.", "An element's sites are numbered in the order in which the structure lists them.", "The values leave out spin–orbit coupling."], "structure": {"cell": {"a": 5.401, "c": 15.026}, "sites": [["Ta", "9b", 0, 0.3268, 0], ["Ta", "9b", 0.0081, 0.6688, 0.1668], ["C", "3a", 0, 0, 0.0898], ["C", "3a", 0, 0, 0.4104], ["C", "3a", 0, 0, 0.9098], ["N", "3a", 0, 0, 0.5913]], "relaxed_in": "r²SCAN", "starting_structure": "a calculated one from the Alexandria database"}, "values": {"formation_energy_with_its_atom_put_in_its_element_eV": 3.71, "the_same_with_no_atom_moved_eV": 4.24, "element_as": "bcc Ta (space group Im-3m)", "change_of_net_moment_muB": 0.0}, "ground_state": {"method": "r²SCAN", "program": "dft", "energy_above_hull_meV_per_atom": 74, "magnetic_order": "none"}, "notes_on_the_results": {"notes": ["Of the sites that DFT relaxed, the cheapest is Ta2.", "Relaxing moves the nearest atoms: 3 C by between 0.09 Å inwards and 0.03 Å outwards; 1 N by 0.06 Å outwards.", "A learned potential (PET-OMat) gave DFT its first guesses, and found no other low minimum by pushing the atoms around this vacancy. Also relaxed: Ta1, 0.25 eV higher (its largest move is Ta's 0.08 Å). That comparison is only on the relaxation's coarser k-points."]}, "run_times": {"this_property": ["The learned potential PET-OMat, relaxations of a supercell with a vacancy (69 atoms, 2 defect positions): 33 s on 16 vCPUs (Intel Xeon).", "r²SCAN relaxation in a fixed cell, 3 runs (3×3×3 k-mesh): from 53 s (69 atoms, 6 steps) to 82 s (70 atoms, 4 steps) on 16 vCPUs (AMD EPYC), summing to 3.5 min.", "r²SCAN single point, 8 runs: from 10 s (10 atoms, 1,120 k-points) to 3.6 min (69 atoms, 160 k-points) on 16 vCPUs (AMD EPYC), summing to 12 min.", "r²SCAN single point (10 atoms, 189 k-points): 8 s on 4 vCPUs (AMD EPYC).", "Together these used 4.3 vCPU-hours.", "Its runs, timed or not, include those on the perfect crystal, but not any shared ones behind its element's energy."]}}